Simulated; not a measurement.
{"formula": "Na2PuSnCl8", "space_group": "P2/m", "property": "relaxed structure and formation energy", "method": {"name": "r²SCAN+rVV10", "program": "dft", "known_error": "On compounds of Pa to Cm in our tests, with or without rVV10, it missed over 50 measured formation enthalpies by 0.07 to 0.08 eV per atom and 147 volumes by 2.2% on average."}, "notes": ["A learned potential took the relaxation's first steps, and DFT finished it. No distortion of lower symmetry was looked for, except any that an order of spins or orbitals brings, so the crystal may be unstable against one.", "The values with spin–orbit coupling rest on a further run, with no atom moved and the spins started along c. All the others leave it out. With Pa to Cm we haven't tested the coupling's effect on the formation energy against measurement, and it can differ much between functionals and between programs.", "The hull is built from a list of measured and predicted phases of these elements, in the same method. Most of those were relaxed by a learned potential and then loosely by DFT, which in a few left the potential's cell as it was.", "In our tests the cohesive energies of Th to Cm missed by up to 1 eV per atom.", "The density takes Pu's mass number as 244.", "A label such as Cl1 counts that element's sites, in the structure's order.", "Our list of phases has no other structure of this formula, so none was compared.", "A partly filled 5f shell has several states in r²SCAN, and a calculation can end in one that is up to 0.1 eV per atom above the lowest, with another gap and another ranking of the magnetic orders.", "The moments on plutonium are the spins alone, without the orbital moment, which opposes the spin and is usually as large or larger. The real moments on plutonium, and their order, may be quite different, or they may vanish. With five 5f electrons plutonium's real moment is about 1 μB at most, and with six it is zero, so a larger spin here doesn't mean a larger real moment.", "Plutonium has no stable isotope, so this crystal is radioactive.", "Its gap is called direct or indirect in the zone of the magnetic cell, which is twice as large as the crystal's primitive cell and folds its bands. r²SCAN puts the filled 5f levels of plutonium too high and the empty ones too low, so the real gap may be much wider than r²SCAN's, as it was by 1.5 to 2 eV in our tests of three dioxides.", "r²SCAN+rVV10 can choose the wrong magnetic order, or give one to a crystal that really has none."], "structure": {"cell": {"a": 6.174, "b": 8.402, "c": 6.348, "beta": 92.06}, "sites": [["Na", "2i", 0, 0.255, 0], ["Pu", "1g", 0.5, 0, 0.5], ["Sn", "1h", 0.5, 0.5, 0.5], ["Cl", "2m", 0.2393, 0, 0.166], ["Cl", "2n", 0.2373, 0.5, 0.1627], ["Cl", "4o", 0.2684, 0.2397, 0.6506]], "relaxed_in": "r²SCAN+rVV10", "before_relaxation": {"source": "a calculated one from the Alexandria database", "space_group": "P2/m", "cell": {"a": 6.448, "b": 8.544, "c": 6.593, "beta": 93.46}, "sites": [["Na", "2i", 0, 0.2564, 0], ["Pu", "1g", 0.5, 0, 0.5], ["Sn", "1h", 0.5, 0.5, 0.5], ["Cl", "2m", 0.2242, 0, 0.1929], ["Cl", "2n", 0.2144, 0.5, 0.1841], ["Cl", "4o", 0.2991, 0.2316, 0.6678]]}}, "values": {"formation_energy_eV_per_atom": -1.879, "energy_above_hull_meV_per_atom": 94, "cohesive_energy_eV_per_atom": 3.54, "band_gap_eV": 0.19, "gap_is_direct": true, "least_direct_gap_eV": 0.19, "density_g_per_cm3": 3.49, "volume_Å3_per_atom": 27.42, "magnetic_order": "antiferromagnetic", "kind_of_order_is_decided_in_this_method": true, "net_moment_μB_per_formula_unit": 0.0, "formation_energy_with_spin_orbit_eV_per_atom": -1.879, "band_gap_with_spin_orbit_eV": 0.18, "dimensions_of_bonding": 3, "is_polar": false, "nearest_neighbours_Å": {"Pu–Cl": 2.62, "Sn–Cl": 2.64, "Na–Cl": 2.71}, "neighbours": {"Na": "6 Cl (2 at 2.71, 2 at 2.79 and 2 at 2.82 Å) [NaCl₆ octahedron, angles 80 to 100°]", "Pu": "6 Cl (2 at 2.62 and 4 at 2.67 Å) [PuCl₆ octahedron, angles 82 to 98°]", "Sn": "6 Cl (2 at 2.64 and 4 at 2.80 Å) [SnCl₆ octahedron, angles 77 to 103°]", "Cl1": "1 Pu at 2.62 Å and 2 Na at 2.79 Å", "Cl2": "1 Sn at 2.64 Å and 2 Na at 2.71 Å", "Cl3": "1 Pu at 2.67 Å, 1 Sn at 2.80 Å and 1 Na at 2.82 Å"}, "lowest_mixture_of_other_formulas": [{"formula": "Na2SnCl6", "space_group": "P2_1/c", "share_of_atoms": 0.375, "formation_energy_eV_per_atom": -1.663, "structure_is_by_analogy": true}, {"formula": "PuCl3", "space_group": "P6_3/m", "share_of_atoms": 0.333, "formation_energy_eV_per_atom": -2.514, "structure_is_from": "the Materials Project"}, {"formula": "NaSn2Cl5", "space_group": "Pnnm", "share_of_atoms": 0.167, "formation_energy_eV_per_atom": -1.456, "structure_is_from": "the Materials Project"}, {"formula": "NaCl", "space_group": "Fm-3m", "share_of_atoms": 0.125, "formation_energy_eV_per_atom": -2.147, "structure_is_from": "the Materials Project"}], "energy_above_that_mixture_meV_per_atom": 94}, "notes_on_the_results": {"notes": ["Through its 6 Cl, Na shares edges with 2 Na, and corners with 4 Pu and 4 Sn. Through its 6 Cl, Pu shares edges with 2 Sn, and corners with 8 Na. Through its 6 Cl, Sn shares edges with 2 Pu, and corners with 8 Na.", "The formation energy is relative to bcc Na, distorted δ-Pu (not its usual form, antiferromagnetic in r²SCAN+rVV10, unlike the real metal), grey Sn and Cl₂ molecules.", "Spin–orbit coupling changes the gap by at most a third, and on average narrows the direct gaps by under a third of the least one, so the bands are taken not to be inverted by it."]}, "run_times": {"relaxation_and_ground_state": ["The learned potential PET-OMat, first guess at the structure, which DFT may not use (12 atoms): 10 s on 4 vCPUs (AMD EPYC).", "r²SCAN+rVV10 single point (12 atoms, 36 k-points, spin-polarised): 2.5 min on 4 vCPUs (Intel Xeon).", "r²SCAN+rVV10 single point, 13 runs (spin-polarised): from 24 s (12 atoms, 96 k-points, light settings) to 2.8 min (12 atoms, 256 k-points) on 16 vCPUs, summing to 19 min.", "r²SCAN+rVV10 relaxation, 2 runs (12 atoms, spin-polarised): 2.9 min (108 k-points, 5 steps) and 3.7 min (60 k-points, 21 steps) on 16 vCPUs.", "r²SCAN+rVV10 single point with band energies, 4 runs (24 atoms, spin-polarised): from 99 s (128 k-points, bands at 10 k-points) to 2.8 min (128 k-points, bands at 93 k-points) on 16 vCPUs, summing to 9.5 min.", "r²SCAN+rVV10+SOC single point with band energies, 2 runs (24 atoms, 16 k-points): 8.7 min (bands at 11 k-points) and 83 min (with a search for the band edges over many further k-points) on 16 vCPUs (Intel Xeon).", "Together these used 34 vCPU-hours."]}}